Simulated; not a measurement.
{"formula": "Ag3MoCl7", "space_group": "Cm", "property": "effective masses", "method": {"name": "r²SCAN+U+rVV10 without spin–orbit coupling or phonons, as the bare bands' conductivity masses, averaged over each edge's carriers at 300 K", "program": "The DFT code and BoltzTraP2 26.3.1"}, "notes": ["A carrier's mass is the harmonic mean over directions.", "The distance to the next band is the least at one k-point, among the states within 0.1 eV of the edge.", "A density-of-states mass is that of one band with both spins which would hold as many carriers.", "The moments are held in their order, which a real crystal may have lost at 300 K. Another order, even of nearly the same energy, can halve or double a heavy mass.", "These masses can depend strongly on the U, and with the same U two codes differed by a quarter in one of our tests. Real carriers in such a crystal may hop as small polarons, which are left out.", "Coordinates of k are in the reciprocal axes of the conventional cell.", "The remaining notes are on the crystal's structure and ground state.", "r²SCAN+U+rVV10 can choose the wrong magnetic order, or give one to a crystal that really has none."], "caution": "Some of these results are doubtful; see the notes after them.", "values": {"electron_mass_mₑ": 1.6, "electron_masses_by_direction_mₑ": {"along b": 0.73, "at 8° from the normal to the bc plane": 3.4, "at 8° from c": 5.2}, "electron_density_of_states_mass_mₑ": 1.3, "effective_density_of_conduction_states_at_300_K_per_cm3": 3.7e+19, "conduction_bottom_at": "zone-boundary point k = (1, 0, 0)", "distance_to_the_next_conduction_band_of_its_spin_eV": 2.63, "distance_to_the_conduction_bottom_of_the_other_spin_eV": 2.02, "hole_mass_mₑ": 4.8, "hole_masses_by_direction_mₑ": {"along b": 2.3, "at 16° from a": 9.2, "at 16° from the normal to the ab plane": 12}, "hole_density_of_states_mass_mₑ": 4.2, "effective_density_of_valence_states_at_300_K_per_cm3": 2.1e+20, "valence_top_at": "near k = (0, 0, 0.33)", "distance_to_the_next_valence_band_of_its_spin_eV": 0.09, "distance_to_the_valence_top_of_the_other_spin_eV": 0.13}, "structure": {"cell": {"a": 12.163, "b": 7.193, "c": 7.602, "beta": 123.52}, "sites": [["Ag", "2a", 0, 0, 0], ["Ag", "4b", 0.042, 0.2685, 0.4595], ["Mo", "2a", 0.645, 0, -0.0173], ["Cl", "2a", 0.1449, 0, 0.391], ["Cl", "2a", 0.5345, 0, 0.1693], ["Cl", "2a", 0.7361, 0, 0.7607], ["Cl", "4b", -0.0169, 0.2684, 0.7439], ["Cl", "4b", 0.2866, 0.2565, 0.1839]], "relaxed_in": "r²SCAN+U+rVV10 (U = 2.7 eV on Mo)", "starting_structure": "a calculated one from the Alexandria database"}, "ground_state": {"method": "r²SCAN+U+rVV10", "program": "dft", "energy_above_hull_meV_per_atom": 84, "magnetic_order": "ferromagnetic"}, "notes_on_the_results": {"notes": ["HSE06 puts the valence top near k = (0.67, 0, −0.56), so the holes' masses may differ from these.", "The gap of these bands, 0.22 eV, is well under HSE06's, 1.13, so their edges may be other states than the real ones, or have other shapes.", "The remaining notes are on the crystal's structure and ground state.", "The crystal's relaxation moved far from the starting structure.", "The gap in r²SCAN+U+rVV10 may be too narrow, but a U on Mo or W can also open a gap in a crystal that is really a metal."], "on_the_method": {"known_error": "We have no test on magnets or on bands as narrow as its holes', whose masses depend strongly on the functional and the U, and whose real carriers often hop as small polarons."}}, "run_times": {"this_property": ["r²SCAN+U+rVV10 single point with band energies, 6 runs (11 atoms, 192 k-points, spin-polarised): from 19 s (bands at 57 k-points) to 1.8 min (bands at 320 k-points) on 16 vCPUs, summing to 7.1 min.", "BoltzTraP2, band interpolation and Boltzmann transport (11 atoms, 8 bands, 573 irreducible k-points): 7 s on 4 vCPUs (AMD EPYC).", "Together these used 1.9 vCPU-hours."]}}